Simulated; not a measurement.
{"formula": "Sr5Al6", "space_group": "P-6m2", "property": "electric field gradients and quadrupole couplings", "method": {"name": "r²SCAN", "program": "dft", "known_error": "In our tests on 74 crystals, 83 quadrupole couplings of various elements lay typically 10% from the measured ones, and within 25% four times in five, though small ones can be far off."}, "notes": ["The gradients are for atoms at rest. Vzz is the tensor's principal value of largest size. A coupling is the size of eQVzz/h, for the isotope's tabulated quadrupole moment Q (Stone, IAEA, INDC(NDS)-0833, 2021). A site's number counts its element's sites in the structure's order."], "caution": "Some of these results are doubtful; see the notes after them.", "structure": {"cell": {"a": 5.836, "c": 10.794}, "sites": [["Sr", "1a", 0, 0, 0], ["Sr", "2h", "1/3", "2/3", 0.3267], ["Sr", "2i", "2/3", "1/3", 0.192], ["Al", "1c", "1/3", "2/3", 0], ["Al", "2g", 0, 0, 0.3074], ["Al", "3k", 0.8274, 0.1726, 0.5]], "relaxed_in": "r²SCAN", "starting_structure": "a calculated one from the Alexandria database"}, "values": {"sites": {"Sr1": {"Vzz_1e21_V_per_m2": -2.86, "asymmetry": 0.0, "isotope": "87Sr", "quadrupole_coupling_size_MHz": 21.1, "highest_NQR_line_MHz": 3.52}, "Sr2": {"Vzz_1e21_V_per_m2": -0.12, "asymmetry": 0.0, "isotope": "87Sr", "quadrupole_coupling_size_MHz": 0.873, "highest_NQR_line_MHz": 0.146}, "Sr3": {"Vzz_1e21_V_per_m2": -0.95, "asymmetry": 0.0, "isotope": "87Sr", "quadrupole_coupling_size_MHz": 7.04, "highest_NQR_line_MHz": 1.17}, "Al1": {"Vzz_1e21_V_per_m2": 0.85, "asymmetry": 0.0, "Vzz_axis": "along c (towards a neighbouring Sr)", "isotope": "27Al", "quadrupole_coupling_size_MHz": 3.02, "highest_NQR_line_MHz": 0.906}, "Al2": {"Vzz_1e21_V_per_m2": -0.73, "asymmetry": 0.0, "Vzz_axis": "along c", "isotope": "27Al", "quadrupole_coupling_size_MHz": 2.58, "highest_NQR_line_MHz": 0.773}, "Al3": {"Vzz_1e21_V_per_m2": -0.81, "asymmetry": 0.87, "Vzz_axis": "along c", "isotope": "27Al", "quadrupole_coupling_size_MHz": 2.86, "highest_NQR_line_MHz": 0.774}}}, "ground_state": {"method": "r²SCAN", "program": "dft", "energy_above_hull_meV_per_atom": 20, "magnetic_order": "none"}, "notes_on_the_results": {"notes": ["By Löwdin's projections, Al1's p orbital along the axis of Vzz holds 0.74 electrons, and the two across it 0.83 each on average; Al2's p orbital along the axis of Vzz holds 0.79 electrons, and the two across it 0.76 each on average; Al3's p orbital along the axis of Vzz holds 0.77 electrons, and the two across it 0.72 each on average. These counts move charge from anions to cations, so they compare only between sites with like neighbours, and to about 0.03 electron. In our tests an imbalance of under 0.2 electron followed the gradient poorly.", "At Sr1, Sr2 and Sr3, a coarser mesh of k-points may change the gradient by up to a quarter, or by 0.04 × 10²¹ V/m² where it is small.", "Where the asymmetry is near 1, Vzz's sign and axis say little."]}, "run_times": {"this_property": ["r²SCAN single point with electric field gradients (11 atoms, 726 k-points): 9 s on 16 vCPUs (AMD EPYC).", "r²SCAN single point with electric field gradients (11 atoms, 405 k-points): 16 s on 4 vCPUs (AMD EPYC).", "r²SCAN single point (11 atoms, 405 k-points): 19 s on 4 vCPUs (AMD EPYC).", "Together these used 4.7 vCPU-minutes."]}}